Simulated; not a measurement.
{"formula": "Rb3Sc(OH)6", "space_group": "R-3c", "property": "effective masses", "method": {"name": "r²SCAN without spin–orbit coupling or phonons, as the bare bands' conductivity masses, averaged over each edge's carriers at 300 K", "program": "The DFT code and BoltzTraP2 26.3.1", "known_error": "We have no test on bands as narrow as its holes', whose masses depend strongly on the functional, and whose real carriers often hop as small polarons, while in our tests the electrons' masses of 12 semiconductors were 8% off HSE06's."}, "notes": ["A carrier's mass is the harmonic mean over directions.", "The distance to the next band is the least at one k-point, among the states within 0.1 eV of the edge.", "The remaining notes are on the crystal's structure and ground state.", "The gap in r²SCAN is typically 20 to 30% too narrow, by our tests."], "values": {"electron_mass_mₑ": 0.54, "electron_masses_by_direction_mₑ": {"in the ab plane": 0.56, "along c": 0.5}, "electron_density_of_states_mass_mₑ": 0.53, "effective_density_of_conduction_states_at_300_K_per_cm3": 9.6e+18, "conduction_bottom_at": "Γ", "distance_to_the_next_conduction_band_eV": 1.35, "hole_mass_mₑ": 11, "hole_masses_by_direction_mₑ": {"in the ab plane": 9.4, "along c": 15}, "hole_density_of_states_mass_mₑ": 16, "effective_density_of_valence_states_at_300_K_per_cm3": 1.7e+21, "valence_top_at": "Γ", "distance_to_the_next_valence_band_eV": 0.0}, "structure": {"cell": {"a": 11.376, "c": 11.408}, "sites": [["Rb", "18e", 0.3792, 0, 0.25], ["Sc", "6b", 0, 0, 0], ["O", "36f", 0.0162, 0.1603, 0.3913], ["H", "36f", 0.0563, 0.158, 0.3177]], "relaxed_in": "r²SCAN", "starting_structure": "a calculated one from the Materials Project"}, "ground_state": {"method": "r²SCAN", "program": "dft", "energy_above_hull_meV_per_atom": 10, "magnetic_order": "none"}, "notes_on_the_results": {"notes": ["Two bands meet at the valence top."]}, "run_times": {"this_property": ["r²SCAN single point with band energies, 5 runs (32 atoms, 3×3×3 k-mesh): from 7 s (bands at 23 k-points) to 27 s (bands at 320 k-points) on 16 vCPUs (AMD EPYC), summing to 87 s.", "BoltzTraP2, band interpolation and Boltzmann transport (32 atoms, 9 bands, 259 irreducible k-points): 4 s on 4 vCPUs (AMD EPYC).", "Together these used 23 vCPU-minutes."]}}